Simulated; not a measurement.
{"material": "amorphous Zn₅₂Sn₄₈ oxide", "family": "amorphous oxide semiconductors", "design": {"base": "Zn", "second": "Sn", "second_percent": 48, "third": null, "third_percent": 0, "fourth": null, "fourth_percent": 0}, "nominal_atomic_percent": {"O": 59.68, "Sn": 19.35, "Zn": 20.97}, "method": "One cell of this glass, which learned potentials quenched from the melt and DFT then relaxed. One cell's values scatter about the glass's. Springs kept the hot anions from pairing. So fast a quench leaves more disorder than a real glass has, and the composition may really crystallise or unmix. VASP then calculated the cells in r²SCAN+rVV10 at one k-point, without spin. A cell counts as relaxed if no force is over 0.15 eV/Å. A learned potential proposes how the ions follow a strain or a field, and directions in which it slides are pinned. That can leave one cell's modulus a fifth too high. The moduli are Voigt's averages, an upper bound. Neighbours are counted within 1.32 times the cation's usual distance to its three nearest anions, and their means are over the cations. The mean bond length averages each kind of bond's median. The formation energy is from the elements' crystals and molecules, whose runs had their own cutoff and k-meshes, with no correction. The electrons' responses are plain r²SCAN's. ε∞ is from our DFT code, by perturbation theory on a 3×3×3 mesh, with the cells as VASP had relaxed them. The ions' part of κ is VASP's, with Born charges from a finite field at one k-point. The spectrum is VASP's, of independent electrons on a 3×3×3 mesh, with the empty bands raised by HSE06's shift. Tauc's line is fitted where α is 30,000 to 200,000 per cm, and no gap is given where it ends well below the cells' lowest transitions. The index is at 633 nm, from our DFT code's ε∞, with that spectrum's dispersion.", "check_against_measurements": {"summary": "Against measurements on dense films and bulk glasses of oxides and oxynitrides, this method's mean error, and its root-mean-square error in a change, were: density 1% low and 5% (45 cases); Young's modulus 18% low and 21% (29 cases); index 1% high and 3% (34 cases); dielectric constant κ 3% low and 37% (76 cases); Tauc gap 13% low and 23% (31 cases, and 1 with no value). Over amorphous materials of all sorts, they were 1% high and 2% for 50 bond lengths, and 1% high and 13% for 53 coordination numbers. No formation energy or thermal conductivity was compared. Those cases had ε∞ from VASP's finite field at one k-point, so the index and κ with our DFT code's ε∞ haven't been compared with measurements.", "properties": {"density": {"bar": "met", "least_change_taken_as_resolved": "12%"}, "Young's modulus": {"bar": "missed, with an error in a change of 21% (23% among films), against a bar of 11% and 64% for predicting no change", "least_change_taken_as_resolved": "26%"}, "refractive index": {"bar": "missed, with an error in a change of 4.1% among films, against a bar of 3.5% and 19% for predicting no change", "least_change_taken_as_resolved": "7%"}, "dielectric constant κ": {"bar": "missed, with an error in a change of 37% (45% among films), against a bar of 15% and 90% for predicting no change", "least_change_taken_as_resolved": "57%"}, "mean bond length": {"bar": "missed, with an error in a change of 2.7% among films, against a bar of 2% and 22% for predicting no change", "least_change_taken_as_resolved": "4%"}, "mean coordination number": {"bar": "missed, with an error in a change of 13% (15% among films), against a bar of 10% and 69% for predicting no change", "least_change_taken_as_resolved": "17%"}}}, "atoms_in_the_cell": {"O": 59, "Sn": 19, "Zn": 21}, "density_g_per_cm3": 6.302, "youngs_modulus_gpa": 122.107, "mean_coordination": 5.3, "mean_bond_length_angstrom": 2.041, "formation_energy_ev_per_atom": -1.705, "static_dielectric_constant": 14.918, "refractive_index": 2.123, "bulk_modulus_gpa": 120.289, "shear_modulus_gpa": 45.877, "electronic_dielectric_constant": 4.278, "hse06_gap_between_levels_at_gamma_ev": 2.264, "failures": [], "structure_from_the_learned_potential": {"cubic_cell_side_angstrom": 10.644, "positions_angstrom": {"O": [[3.254, 9.896, 7.89], [6.011, 3.139, 2.36], [4.858, 7.636, 3.732], [0.843, 1.2, 5.708], [8.227, 4.187, 4.599], [2.543, 8.668, 5.632], [1.555, 9.083, 0.614], [8.948, 3.315, 1.579], [10.357, 5.953, 9.207], [2.772, 8.938, 2.931], [2.541, 4.902, 8.724], [6.057, 10.489, 7.778], [8.151, 8.593, 1.876], [3.734, 2.275, 8.267], [2.971, 5.592, 2.937], [10.145, 0.341, 1.285], [6.443, 2.446, 9.956], [5.285, 4.773, 8.642], [7.181, 0.425, 1.407], [2.413, 3.794, 5.979], [7.715, 5.732, 7.786], [7.097, 8.313, 10.054], [8.938, 3.387, 9.372], [9.217, 1.502, 3.883], [1.402, 1.078, 2.972], [1.647, 8.215, 8.843], [0.732, 3.57, 3.415], [10.639, 6.077, 1.243], [9.725, 8.439, 10.098], [5.169, 5.815, 1.045], [4.003, 6.137, 6.442], [3.693, 3.793, 0.167], [1.355, 6.572, 6.682], [5.259, 8.704, 6.014], [8.452, 8.517, 7.592], [5.162, 10.617, 3.213], [3.594, 3.036, 3.588], [2.519, 1.291, 0.012], [5.139, 8.328, 1.182], [9.999, 4.324, 6.312], [4.36, 7.464, 8.906], [7.539, 7.123, 5.318], [8.074, 9.624, 4.69], [0.761, 0.235, 8.639], [8.712, 0.35, 9.356], [2.614, 6.538, 0.478], [10.455, 9.135, 3.695], [9.019, 1.071, 6.678], [0.791, 3.509, 0.623], [3.581, 0.731, 5.329], [10.063, 6.588, 4.469], [7.872, 5.725, 10.487], [0.061, 9.338, 6.389], [6.623, 1.451, 4.876], [4.497, 10.425, 10.241], [7.578, 6.296, 2.724], [5.478, 4.911, 4.678], [0.754, 3.05, 8.367], [7.022, 2.839, 7.289]], "Sn": [[6.785, 7.14, 1.104], [9.926, 10.625, 5.078], [8.1, 2.499, 5.615], [8.644, 9.981, 0.441], [4.079, 5.698, 9.933], [5.592, 6.771, 5.371], [2.994, 7.707, 7.377], [9.695, 4.604, 0.133], [2.339, 10.149, 9.731], [0.815, 7.348, 10.448], [8.477, 7.145, 8.986], [0.978, 4.758, 7.327], [4.028, 9.473, 4.472], [7.129, 4.093, 8.84], [2.163, 2.99, 9.744], [10.442, 2.079, 2.238], [2.112, 2.156, 4.564], [3.669, 7.324, 2.116], [8.691, 7.838, 3.699]], "Zn": [[5.139, 1.942, 3.827], [7.208, 1.174, 8.471], [4.637, 1.75, 9.972], [7.255, 2.387, 1.087], [3.979, 4.037, 7.35], [10.151, 4.662, 4.322], [7.229, 0.241, 3.424], [1.695, 10.469, 6.806], [5.237, 10.247, 1.351], [5.467, 9.108, 9.12], [9.946, 9.609, 8.217], [3.5, 4.869, 4.692], [7.095, 9.346, 6.465], [0.74, 7.847, 5.247], [8.589, 5.689, 6.062], [4.416, 0.729, 7.161], [1.101, 9.871, 2.337], [1.43, 4.911, 2.011], [9.997, 1.719, 8.465], [4.318, 4.037, 1.98], [6.853, 4.591, 3.307]]}}, "structure_relaxed_by_dft": {"cubic_cell_side_angstrom": 10.641, "positions_angstrom": {"O": [[3.25, 9.893, 7.885], [6.014, 3.124, 2.363], [4.877, 7.632, 3.731], [0.835, 1.213, 5.704], [8.229, 4.187, 4.597], [2.547, 8.655, 5.616], [1.548, 9.081, 0.617], [8.937, 3.321, 1.581], [10.357, 5.943, 9.194], [2.785, 8.95, 2.926], [2.528, 4.909, 8.728], [6.061, 10.483, 7.775], [8.159, 8.576, 1.858], [3.734, 2.279, 8.263], [2.954, 5.617, 2.954], [10.149, 0.357, 1.281], [6.435, 2.441, 9.955], [5.279, 4.778, 8.654], [7.179, 0.415, 1.407], [2.403, 3.797, 5.977], [7.695, 5.731, 7.785], [7.075, 8.272, 10.028], [8.932, 3.379, 9.363], [9.211, 1.503, 3.877], [1.407, 1.083, 2.977], [1.64, 8.206, 8.841], [0.736, 3.576, 3.413], [10.634, 6.071, 1.238], [9.718, 8.429, 10.1], [5.166, 5.807, 1.046], [3.997, 6.131, 6.445], [3.665, 3.812, 0.181], [1.347, 6.574, 6.681], [5.26, 8.702, 6.02], [8.476, 8.495, 7.571], [5.163, 10.623, 3.222], [3.593, 3.046, 3.583], [2.542, 1.291, 0.013], [5.15, 8.323, 1.191], [9.989, 4.325, 6.316], [4.338, 7.457, 8.902], [7.538, 7.124, 5.308], [8.074, 9.624, 4.685], [0.767, 0.245, 8.654], [8.711, 0.331, 9.352], [2.607, 6.549, 0.486], [10.45, 9.137, 3.685], [9.011, 1.072, 6.681], [0.782, 3.494, 0.619], [3.575, 0.738, 5.33], [10.064, 6.585, 4.448], [7.873, 5.708, 10.487], [0.078, 9.353, 6.384], [6.617, 1.449, 4.891], [4.492, 10.395, 10.238], [7.574, 6.293, 2.72], [5.481, 4.901, 4.69], [0.753, 3.045, 8.366], [7.008, 2.846, 7.288]], "Sn": [[6.783, 7.124, 1.094], [9.924, 10.627, 5.07], [8.093, 2.508, 5.62], [8.655, 9.982, 0.449], [4.063, 5.699, 9.935], [5.592, 6.766, 5.378], [2.983, 7.706, 7.368], [9.691, 4.595, 0.129], [2.346, 10.141, 9.734], [0.813, 7.346, 10.446], [8.474, 7.137, 8.981], [0.97, 4.761, 7.333], [4.035, 9.472, 4.476], [7.116, 4.092, 8.846], [2.164, 2.984, 9.739], [10.444, 2.092, 2.238], [2.112, 2.169, 4.563], [3.671, 7.328, 2.121], [8.686, 7.837, 3.692]], "Zn": [[5.134, 1.946, 3.837], [7.216, 1.17, 8.462], [4.641, 1.719, 9.964], [7.254, 2.38, 1.086], [3.983, 4.048, 7.342], [10.145, 4.66, 4.319], [7.231, 0.256, 3.424], [1.698, 10.498, 6.81], [5.238, 10.245, 1.356], [5.464, 9.093, 9.103], [9.961, 9.601, 8.214], [3.492, 4.882, 4.689], [7.105, 9.346, 6.465], [0.739, 7.84, 5.237], [8.586, 5.695, 6.068], [4.424, 0.733, 7.153], [1.104, 9.876, 2.337], [1.441, 4.913, 2.005], [9.99, 1.717, 8.46], [4.326, 4.022, 1.977], [6.852, 4.585, 3.303]]}}, "run_times": ["r²SCAN response to a field in our DFT code, 4 runs (99 to 102 atoms): 26 to 38 s each on one H100."]}